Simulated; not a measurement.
{"formula": "SrCa4Au2", "space_group": "P2_1/m", "property": "plasma frequency and Fermi velocity", "method": {"name": "r²SCAN", "program": "The DFT code and BoltzTraP2 26.3.1", "known_error": "In our tests on 28 metals, its plasma frequencies missed the measured ones by 13% in the median and were mostly too high, most of all in the magnets Fe and FeSn, at 1.7 and 2.6 times the measured."}, "notes": ["BoltzTraP2 interpolated the bands from 2565 irreducible k-points. The sums over the Fermi surface are at 300 K, without spin–orbit coupling. The plasma frequency is Drude's, unscreened. All electrons are taken to have one mean free path λ, which isn't calculated. Correlations that make electrons heavier are left out."], "structure": {"cell": {"a": 8.197, "b": 6.761, "c": 8.941, "beta": 112.54}, "sites": [["Sr", "2e", 0.0048, 0.25, 0.3433], ["Ca", "2e", 0.3381, 0.25, 0.7688], ["Ca", "2e", 0.6182, 0.25, 0.4835], ["Ca", "4f", 0.243, 0.0003, 0.0772], ["Au", "2e", 0.5882, 0.25, 0.1283], ["Au", "2e", 0.98, 0.25, 0.784]], "relaxed_in": "r²SCAN", "starting_structure": "a calculated one from the Alexandria database"}, "values": {"plasma_frequency_eV": 2.69, "rms_fermi_velocity_1e5_m_per_s": 3.34, "resistivity_times_mean_free_path_1e-16_ohm_m2": 24.6, "lowest_plasma_frequency_eV": 2.51, "highest_plasma_frequency_eV": 2.81, "resistivity_times_mean_free_path_along_best_axis_1e-16_ohm_m2": 22.9, "resistivity_times_mean_free_path_along_worst_axis_1e-16_ohm_m2": 27.9}, "ground_state": {"method": "r²SCAN", "program": "dft", "energy_above_hull_meV_per_atom": 51, "magnetic_order": "none"}, "notes_on_the_results": {"notes": ["The plasma frequency is 2.81 eV along b, 2.75 normal to the bc plane and 2.51 along c, with a root mean square of 2.69. On their own k-mesh, these sums have 0.81 states per eV and atom at the Fermi level.", "The resistivity times λ is 22.9 × 10⁻¹⁶ Ω m² along b, 23.6 at 15° from the normal to the bc plane and 27.9 at 15° from c, with a harmonic mean of 24.6."]}, "run_times": {"this_property": ["r²SCAN single point with band energies, 11 runs (14 atoms, 100 k-points): from 14 s (bands at 56 k-points) to 2.5 min (bands at 855 k-points) on 16 vCPUs, summing to 7.9 min.", "BoltzTraP2, band interpolation and Boltzmann transport, 5 runs (14 atoms, 8 bands): from 2 s (135 irreducible k-points) to 30 s (2,565 irreducible k-points) on 4 vCPUs (Intel Xeon), summing to 44 s.", "Together these used 2.2 vCPU-hours."]}}